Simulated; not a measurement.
{"formula": "Rb2Pb2Te2Se", "space_group": "C2/m", "property": "refractive index and optical absorption", "method": {"name": "r²SCAN with spin–orbit coupling, by independent particles, with the shift that would give HSE06's gap without the coupling, and without excitons, local fields or phonons", "program": "dft", "known_error": "In our tests it missed 15 measured gaps of compounds of Tl, Pb or Bi by 0.4 eV on average, mostly too low, and eight refractive indices were 4% too high."}, "notes": ["Each transition is smeared by 0.1 eV, which limits how well an onset is placed.", "The remaining notes are on the crystal's structure and ground state.", "Without spin–orbit coupling, the gap in r²SCAN+rVV10 of a compound of Pb, Bi or Po can be far wider than the real one, as it is in PbTe and Bi₂Te₃.", "With spin–orbit coupling a gap in r²SCAN+rVV10 is usually too narrow, so it needn't be nearer the real one than the gap without."], "caution": "Some of these results are doubtful; see the notes after them.", "structure": {"cell": {"a": 16.244, "b": 4.899, "c": 8.491, "beta": 119.54}, "sites": [["Rb", "4i", 0.4627, 0, 0.2376], ["Pb", "4i", 0.1949, 0, 0.2832], ["Te", "4i", 0.1583, 0, 0.6023], ["Se", "2a", 0, 0, 0]], "relaxed_in": "r²SCAN+rVV10", "starting_structure": "a calculated one from the Alexandria database"}, "values": {"refractive_index_at_long_wavelengths": 2.91, "electronic_permittivity": 8.45, "refractive_index_at_589_nm": 2.79, "refractive_index_at_589_nm_by_polarisation": {"nearly perpendicular to the ab plane": 2.49, "along b": 2.9, "at 8° from a": 2.97}, "birefringence_at_long_wavelengths": 0.743, "birefringence_at_589_nm": 0.476, "abbe_number": null, "onset_of_direct_absorption_at_1_per_μm_eV": 0.98, "onset_above_band_gap_eV": 0.17, "onset_of_direct_absorption_at_10_per_μm_eV": 1.68, "direct_absorption_at_589_nm_per_μm": 13, "efficiency_of_an_ideal_solar_cell_0.5_μm_thick_by_direct_absorption_percent": 23.6}, "ground_state": {"method": "r²SCAN+rVV10", "program": "dft", "energy_above_hull_meV_per_atom": 76, "magnetic_order": "none"}, "notes_on_the_results": {"notes": ["Every transition is moved up by 0.16 eV, which without the coupling would make the least direct gap 1.42 eV, as in HSE06. The coupling narrows r²SCAN's least direct gap by 0.44 eV, to 0.82 eV, which the shift makes 0.98 eV. It narrows r²SCAN's band gap by 0.54 eV, and the same change turns the 1.35 eV in HSE06 into 0.81 eV.", "Some polarisation reaches 1 per μm at 0.98 eV, and at 1.15 eV all of them do, a spread of 0.17 eV. The first polarisation lies at 57° from c and the last at 30° from a, 88° apart.", "Up to 8 eV, the mean ε₂, smoothed by 0.1 eV, has peaks of 4.9 at 1.9 eV and 9.6 at 3.6 eV.", "Light of 589 nm lies above the direct gap, so the index there is the real part of a complex one, which we haven't tested and which can change fast with the wavelength. The mean index rises by 0.1395 from 656 to 486 nm, for an Abbe number of 12.9, which doesn't count, since the crystal absorbs at or near those wavelengths.", "Sunlight (AM1.5G) offers 53.7 mA/cm² above the band gap of 0.81 eV, of which a film 500 nm thick on a mirror, with no reflection at its front, absorbs 48.6 by direct transitions. With only the radiative loss of a perfect absorber with that gap, a film's efficiency would be 23.6%.", "Without the coupling, by the same functional and shift, absorption would reach 1 per μm at 1.48 eV, which is 0.13 eV above its band gap of 1.35 eV; the spread between polarisations would be 0.41 eV; at 589 nm the absorption would be 19 per μm and the index 3.32; a film's efficiency would be 28.8%."]}, "run_times": {"this_property": ["r²SCAN single point, 2 runs (7 atoms): 6 s (36 k-points) and 14 s (135 k-points) on 4 vCPUs (Intel Xeon).", "r²SCAN single point with band energies, 2 runs (7 atoms, 36 k-points): 16 s (bands at 87 k-points) and 24 s (bands at 44 k-points) on 4 vCPUs (Intel Xeon).", "HSE06 single point with band energies (7 atoms, 48 k-points, bands at 6 k-points): 20 s on 16 vCPUs (Intel Xeon).", "r²SCAN+SOC single point with band energies (7 atoms, 36 k-points, with a search for the band edges over many further k-points): 15 s on 16 vCPUs (Intel Xeon).", "r²SCAN+SOC single point with independent-particle optics (7 atoms, 135 k-points, 1,080-point k-mesh for the optics, 194 bands): 4.9 min on 16 vCPUs (Intel Xeon).", "r²SCAN single point with independent-particle optics (7 atoms, 135 k-points, 1,080-point k-mesh for the optics, 97 bands): 55 s on 16 vCPUs (Intel Xeon).", "r²SCAN single point with independent-particle optics (7 atoms, 60 k-points, 30-point k-mesh for the optics, 97 bands, k·p interpolation between the k-points): 50 s on 4 vCPUs (Intel Xeon).", "Together these used 1.8 vCPU-hours."]}}